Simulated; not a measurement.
{"formula": "C10H14O2", "space_group": "Cc", "property": "band gap", "method": {"name": "HSE06, without phonons or spin–orbit coupling, but for the values that name the coupling", "program": "dft", "known_error": "In our tests on crystals of molecules or rare-gas atoms, HSE06's gap was 2 to 4.6 eV narrower than our G₀W₀'s and 3.8 narrower than one measured band gap, though 0.3 above one edge of absorption."}, "notes": ["Coordinates of k are in the reciprocal axes of the conventional cell."], "values": {"band_gap_eV": 6.02, "gap_type": "direct", "valence_top_at": "zone-boundary point k = (1, 0, 0)", "conduction_bottom_at": "zone-boundary point k = (1, 0, 0)", "least_direct_gap_eV": 6.02, "band_gap_with_spin_orbit_eV": 6.02}, "structure": {"cell": {"a": 11.809, "b": 8.929, "c": 8.111, "beta": 99.51}, "sites": [["C", "4a", 0, 0.0754, 0], ["C", "4a", 0.0718, 0.2192, 0.005], ["C", "4a", 0.1155, 0.2479, 0.838], ["C", "4a", 0.129, 0.4145, 0.804], ["C", "4a", 0.1665, 0.2145, 0.1546], ["C", "4a", 0.2282, 0.1653, 0.8474], ["C", "4a", 0.2792, 0.2116, 0.1504], ["C", "4a", 0.2915, 0.1638, 0.702], ["C", "4a", 0.3202, 0.2238, 0.9866], ["C", "4a", 0.423, 0.1378, 0.9455], ["H", "4a", 0.0146, 0.3117, 0.0254], ["H", "4a", 0.0508, 0.0223, 0.4761], ["H", "4a", 0.0456, 0.4683, 0.7709], ["H", "4a", 0.0533, 0.1995, 0.7367], ["H", "4a", 0.1385, 0.2109, 0.2756], ["H", "4a", 0.1761, 0.4329, 0.7004], ["H", "4a", 0.1751, 0.4727, 0.9135], ["H", "4a", 0.2155, 0.0462, 0.8749], ["H", "4a", 0.3399, 0.2078, 0.2666], ["H", "4a", 0.3367, 0.3424, 0.9619], ["H", "4a", 0.4221, 0.0206, 0.9839], ["H", "4a", 0.4241, 0.4174, 0.4027], ["H", "4a", 0.4706, 0.442, 0.6195], ["H", "4a", 0.5069, 0.1874, 0.9886], ["O", "4a", 0.2573, 0.1756, 0.5539], ["O", "4a", 0.4049, 0.144, 0.7625]], "relaxed_in": "r²SCAN+rVV10", "starting_structure": "a measured one from the Crystallography Open Database"}, "ground_state": {"method": "r²SCAN+rVV10", "program": "dft", "energy_above_hull_meV_per_atom": 145, "band_gap_eV": 5.01, "magnetic_order": "none"}, "notes_on_the_results": {"notes": ["Spin–orbit coupling doesn't change the gap in r²SCAN on this structure, and so is taken not to change HSE06's.", "The remaining notes are on the crystal's structure and ground state.", "Its volume ends 6% smaller than in the measured structure from which it began. The calculation leaves out thermal and zero-point expansion."]}, "run_times": {"this_property": ["HSE06 single point with band energies (52 atoms, 18 k-points, bands at 4 k-points): 98 s on 16 vCPUs (Intel Xeon).", "r²SCAN single point, 2 runs (52 atoms): 4 s (24 k-points) and 24 s (100 k-points) on 16 vCPUs.", "r²SCAN single point with band energies, 2 runs (52 atoms, 24 k-points): 9 s (bands at 5 k-points) and 30 s (bands at 63 k-points) on 16 vCPUs (Intel Xeon).", "r²SCAN+SOC single point with band energies (52 atoms, 24 k-points, with a search for the band edges over many further k-points): 1.8 min on 16 vCPUs (Intel Xeon).", "Together these used 73 vCPU-minutes.", "Of these, the runs added for a study of the band edges with spin–orbit coupling (methods run: r²SCAN, r²SCAN+SOC) used 47 vCPU-minutes.", "A calculation may also rest on runs that weren't added for it."]}}